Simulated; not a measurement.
{"formula": "Ta2AuAl", "space_group": "Pmmm", "property": "optical response and colour of a metal", "method": {"name": "r²SCAN", "program": "dft", "known_error": "In our tests on 21 metals, its reflectance near 633 nm missed the measured one by 4 percentage points in the median, but by 19 to 28 in copper, TiN and AuAl₂, and in an earlier test by 38 in VN."}, "notes": ["The spectrum is that of independent particles, without local fields or spin–orbit coupling. The free electrons' damping isn't calculated, but taken as 0.1 eV. The transitions between bands are smeared by 0.1 eV, and their lifetimes, which would smooth peaks and dips, are left out.", "A reflectance is a flat surface's at normal incidence, and the colour is that of its mirror reflection in daylight. They and ε are means over polarisations. The film is free-standing and has that mean ε, and the sunlight is AM1.5G. The sphere is far smaller than the wavelength, and a value for a range is a mean over photon energy. The dip is the lowest clear local minimum from 390 to 750 nm, and its place is only rough.", "r²SCAN puts the filled d bands of Au too high, so any transitions from them begin too low, in a true metal by some tenths of an eV.", "The lowest plasmon is taken as the first energy at which ε₁ rises through zero with an ε₂ under 2, or under 5 if that zero is sharp. The strongest peak of energy loss can lie far higher. Over 8 eV ε₁ often grazes zero, so the plasmon can be many eV wide, and another zero could have counted. Its energy hasn't been tested against measurement."], "values": {"unscreened_plasma_energy_of_free_electrons_eV": 4.27, "least_unscreened_plasma_energy_over_polarisations_eV": 3.09, "polarisation_of_plasmon_and_onset": "along a", "lowest_plasmon_eV": 16.29, "interband_onset_eV": null, "reflectance_percent": {"450 nm": 52, "550 nm": 50, "633 nm": 54, "650 nm": 54}, "permittivity_at_633_nm": {"ε1": -0.15, "ε2": 21}, "dip_in_reflectance": {"wavelength_nm": 530, "reflectance_percent": 50}, "interband_ε2": {"0.5 eV": 62, "0.75 eV": 53, "1 eV": 38, "1.25 eV": 28, "1.5 eV": 26, "2 eV": 20, "3 eV": 19, "5 eV": 8.2}, "plasmonic_quality_−ε1/ε2_at_633_nm": 0.01, "colour_CIELAB": {"L*": 77, "a*": 3, "b*": -1, "C*": 3}, "sunlight_absorbed_by_an_opaque_piece_percent": 42, "daylight_through_a_10_nm_film_percent": 24, "width_of_hyperbolic_range_eV": 0.0, "absorption_of_a_small_sphere_in_water_um2_per_um3": {"400 to 700 nm": 12, "700 to 1350 nm": 5.3}, "mean_interband_ε2_from_800_to_2500_nm": 40}, "structure": {"cell": {"a": 2.89, "b": 4.199, "c": 5.565}, "sites": [["Ta", "2q", 0, 0, 0.2575], ["Au", "1f", 0.5, 0.5, 0], ["Al", "1h", 0.5, 0.5, 0.5]], "relaxed_in": "r²SCAN", "starting_structure": "a calculated one from the Alexandria database"}, "ground_state": {"method": "r²SCAN", "program": "dft", "energy_above_hull_meV_per_atom": 85, "magnetic_order": "none"}, "notes_on_the_results": {"notes": ["The free electrons' plasma energy is 4.27 eV (5.2 along a, 3.1 along b and 4.2 along c). The plasmon is given for light polarised along a, where the crystal conducts best. That polarisation's ε₁ first rises through zero at 1.56 eV, but with an ε₂ of 15 that is too damped to count as a plasmon. The lowest zero that is sharp, or has little loss, is the plasmon at 16.29 eV.", "Up to 8 eV, the mean ε₂ of the transitions between bands has a local peak of 11 at 6.9 eV. For light polarised along a, the ε₂ of the transitions between bands is already over 1 at 0.3 eV, the lowest energy that is looked at, so no onset is given. A clear window, in which it stays under 1 just above the plasmon, is looked for only where the plasmon lies under 5 eV.", "At 633 nm, by axis, ε is 4.1 + 16i along a, 3.6 + 20i along b and −8.2 + 25i along c. Depending on the polarisation, it reflects 46% along a, 51% along b and 64% along c, a contrast of 18 points.", "The absorption of a small sphere of it in water has no strong, clear peak between 0.5 and 5 eV, but rises to 56 μm² per μm³ by 5 eV. The sphere's plasmon needs ε₁ near −3.5 and a small ε₂.", "From 0.54 eV to 3.20 eV, ε₁ is negative for one polarisation and positive for another, and that is the widest of several such stretches. But to count as hyperbolic it has to be larger in size than ε₂ in both, and no such range is 0.05 eV wide. Within that stretch it comes nearest at 2.04 eV, where ε is 4.2 + 15i along a, 3.7 + 20i along b and −6.6 + 23i along c."]}, "run_times": {"this_property": ["r²SCAN single point with independent-particle optics (4 atoms, 864 k-points, 432-point k-mesh for the optics, 56 bands, k·p interpolation between the k-points): 67 s on 4 vCPUs (Intel Xeon)."]}}